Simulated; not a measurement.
{"formula": "SrAgGa2Ge", "space_group": "Imm2", "property": "electric field gradients and quadrupole couplings", "method": {"name": "r²SCAN", "program": "dft", "known_error": "In our tests on 74 crystals, 83 quadrupole couplings of various elements lay typically 10% from the measured ones, and within 25% four times in five, though small ones can be far off."}, "notes": ["The gradients are for atoms at rest. Vzz is the tensor's principal value of largest size. A coupling is the size of eQVzz/h, for the isotope's tabulated quadrupole moment Q (Stone, IAEA, INDC(NDS)-0833, 2021). A site's number counts its element's sites in the structure's order."], "caution": "Some of these results are doubtful; see the notes after them.", "structure": {"cell": {"a": 4.331, "b": 4.443, "c": 11.023}, "sites": [["Sr", "2a", 0, 0, 0], ["Ag", "2b", 0, 0.5, 0.2516], ["Ga", "2a", 0, 0, 0.6178], ["Ga", "2b", 0, 0.5, 0.748], ["Ge", "2a", 0, 0, 0.3887]], "relaxed_in": "r²SCAN", "starting_structure": "a calculated one from the Alexandria database"}, "values": {"sites": {"Sr": {"Vzz_1e21_V_per_m2": 1.79, "asymmetry": 0.18, "isotope": "87Sr", "quadrupole_coupling_size_MHz": 13.2, "highest_NQR_line_MHz": 2.19}, "Ag": {"Vzz_1e21_V_per_m2": -5.74, "asymmetry": 0.49}, "Ga1": {"Vzz_1e21_V_per_m2": -1.78, "asymmetry": 0.64, "Vzz_axis": "along a", "isotope": "69Ga", "quadrupole_coupling_size_MHz": 7.35, "highest_NQR_line_MHz": 3.92}, "Ga2": {"Vzz_1e21_V_per_m2": -4.73, "asymmetry": 0.41, "Vzz_axis": "along c", "isotope": "69Ga", "quadrupole_coupling_size_MHz": 19.5, "highest_NQR_line_MHz": 10.0}, "Ge": {"Vzz_1e21_V_per_m2": -4.89, "asymmetry": 0.11, "isotope": "73Ge", "quadrupole_coupling_size_MHz": 23.2, "highest_NQR_line_MHz": 3.86}}}, "ground_state": {"method": "r²SCAN", "program": "dft", "energy_above_hull_meV_per_atom": 5, "magnetic_order": "none"}, "notes_on_the_results": {"notes": ["By Löwdin's projections, Ga1's p orbital along the axis of Vzz holds 0.89 electrons, and the two across it 0.73 each on average; Ga2's p orbital along the axis of Vzz holds 0.75 electrons, and the two across it 0.69 each on average. These counts move charge from anions to cations, so they compare only between sites with like neighbours, and to about 0.03 electron. In our tests an imbalance of under 0.2 electron followed the gradient poorly.", "At Sr, Ag and Ge, a coarser mesh of k-points may change the gradient by up to a quarter, or by 0.04 × 10²¹ V/m² where it is small."]}, "run_times": {"this_property": ["r²SCAN single point with electric field gradients (5 atoms, 3,840 k-points): 28 s on 16 vCPUs (AMD EPYC).", "r²SCAN single point with electric field gradients (5 atoms, 2,000 k-points): 59 s on 4 vCPUs (AMD EPYC).", "r²SCAN single point (5 atoms, 864 k-points): 41 s on 4 vCPUs (AMD EPYC).", "Together these used 14 vCPU-minutes."]}}